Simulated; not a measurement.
{"formula": "Ca8InSn2", "space_group": "C2/m", "property": "Bader charges", "method": {"name": "r²SCAN, with Bader's analysis of the density", "program": "our DFT code", "known_error": "In our tests on over 100 crystals, our DFT code's and VASP's mean charges of an element differed by 0.01 e in the median, and by about 0.3 e at most, in perchlorates, where our DFT code's match a calculation with all the electrons."}, "notes": ["Sites are numbered by element in the order of the structure's list, and are given only where an element's atoms differ by 0.05 e or more.", "A Bader charge is not an oxidation state: in a salt it's usually smaller, and in an alloy it also counts how the atoms share the space.", "Our own script averages the atoms' charges, and gives any maximum of the density on a bond between two like atoms of a non-metal or metalloid to those atoms.", "Electrons between the atoms, as in an electride, count as an atom's unless the density has a maximum there.", "The values leave out spin–orbit coupling."], "caution": "The crystal's structure or ground state is in some doubt; see the notes after the results.", "values": {"mean_charges_e": {"Ca": 1.14, "In": -3.47, "Sn": -2.83}, "charges_of_unlike_sites_e": {"Ca1": 0.98, "Ca2": 1.25, "Ca3": 1.2, "Ca4": 1.15}, "mean_basin_volumes_Å3": {"Ca": 20.3, "In": 76.3, "Sn": 64.8}}, "structure": {"cell": {"a": 19.229, "b": 5.352, "c": 7.479, "beta": 107.03}, "sites": [["Ca", "4i", 0.0955, 0, 0.4474], ["Ca", "4i", 0.1614, 0, 0.9511], ["Ca", "4i", 0.2978, 0, 0.7047], ["Ca", "4i", 0.4717, 0, 0.2163], ["In", "2a", 0, 0, 0], ["Sn", "4i", 0.3105, 0, 0.2906]], "relaxed_in": "r²SCAN", "starting_structure": "a calculated one from the Alexandria database"}, "ground_state": {"method": "r²SCAN", "program": "our DFT code", "energy_above_hull_meV_per_atom": 63, "magnetic_order": "ferromagnetic"}, "notes_on_the_results": {"notes": ["The remaining notes are on the crystal's structure and ground state.", "DFT often gives a metal weak moments that the real one lacks, so this one's may not be real."]}, "run_times": {"this_property": ["Our DFT code, r²SCAN single point with Bader charges (11 atoms, 243 k-points, spin-polarised): 69 s on 16 vCPUs (AMD EPYC)."]}}